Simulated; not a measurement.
{"formula": "FeTeCl7", "space_group": "P1", "property": "refractive index and optical absorption", "method": {"name": "r²SCAN+U+rVV10 by independent particles, moved to HSE06's gap, without excitons, local fields, phonons or spin–orbit coupling", "program": "dft", "known_error": "We have no test on magnets, and in our tests on 54 other crystals with direct gaps over 1.2 eV, it missed the refractive index measured below the gap by 3% on average."}, "notes": ["In a magnet one shift for all transitions is crude, and those within an ion's own shell, which colour many such crystals, are missing. If p, d or f levels of Te form a band edge, spin–orbit coupling mixes them, which can brighten a weak or forbidden transition, though not one that parity forbids.", "The onsets share the error of HSE06's gap. In our tests on 44 magnetic insulators of 3d metals, HSE06 missed the measured gap, mostly an edge of absorption, by 0.7 eV on average, and was usually too wide.", "Coordinates of k are in the reciprocal axes of the conventional cell.", "The remaining notes are on the crystal's structure and ground state.", "In our tests on five chlorides and bromides, the gap in r²SCAN with a U was up to 1.5 eV too narrow.", "r²SCAN+U+rVV10 can choose the wrong magnetic order, or give one to a crystal that really has none."], "values": {"refractive_index_at_long_wavelengths": 1.97, "electronic_permittivity": 3.89, "refractive_index_at_589_nm": 2.07, "refractive_index_at_589_nm_by_polarisation": {"at 40° from b": 2.04, "at 37° from c": 2.07, "at 32° from a": 2.09}, "birefringence_at_long_wavelengths": 0.043, "birefringence_at_589_nm": 0.053, "abbe_number": 13, "onset_of_direct_absorption_at_1_per_μm_eV": 3.34, "onset_above_band_gap_eV": 0.05, "onset_of_direct_absorption_at_10_per_μm_eV": 3.54, "direct_absorption_at_589_nm_per_μm": 0, "efficiency_of_an_ideal_solar_cell_0.5_μm_thick_by_direct_absorption_percent": 2.0}, "structure": {"cell": {"a": 6.449, "b": 8.289, "c": 9.815, "alpha": 85.28, "beta": 77.41, "gamma": 82.4}, "sites": [["Fe", "1a", 0, 0, 0], ["Fe", "1a", 0.2566, 0.4247, 0.4519], ["Te", "1a", 0.4471, 0.3824, 0.9737], ["Te", "1a", 0.6939, 0.8104, 0.4305], ["Cl", "1a", 0.0522, 0.6413, 0.5495], ["Cl", "1a", 0.1559, 0.3737, 0.258], ["Cl", "1a", 0.1544, 0.505, 0.8849], ["Cl", "1a", 0.2255, 0.2166, 0.5987], ["Cl", "1a", 0.3394, 0.0535, 0.9458], ["Cl", "1a", 0.4218, 0.9254, 0.3173], ["Cl", "1a", 0.4807, 0.7998, 0.6539], ["Cl", "1a", 0.5603, 0.6264, 0.0148], ["Cl", "1a", 0.5954, 0.4788, 0.3931], ["Cl", "1a", 0.6764, 0.3549, 0.7568], ["Cl", "1a", 0.7948, 0.2138, 0.1007], ["Cl", "1a", 0.8185, 0.054, 0.4572], ["Cl", "1a", 0.9011, 0.9268, 0.8212], ["Cl", "1a", 0.9942, 0.7914, 0.1598]], "relaxed_in": "r²SCAN+U+rVV10 (U = 2.5 eV on Fe)", "starting_structure": "a measured one from the Crystallography Open Database"}, "ground_state": {"method": "r²SCAN+U+rVV10", "program": "dft", "energy_above_hull_meV_per_atom": 18, "magnetic_order": "ferrimagnetic"}, "notes_on_the_results": {"notes": ["Every transition is moved up by 0.76 eV, which makes the least direct gap 3.33 eV, as in HSE06. The band gap in HSE06 is 3.29 eV, and without phonons nothing is absorbed between the two.", "The transition across r²SCAN+U+rVV10's least direct gap, at a point near k = (0.11, 0.2, −0.3), is weak: its Kane energy 2|p|²/m is 0.07 eV, as a mean over polarisations. The first transition at that point whose mean Kane energy is 1 eV or more lies 1.28 eV higher.", "The polarisations' onsets lie close together: their spread, from where one reaches 1 per μm to where all do, is 0.06 eV.", "Up to 10 eV, the mean ε₂, smoothed by 0.1 eV, has 5 peaks, of which the lowest in energy and the most prominent are 2.6 at 3.9 eV, 5.4 at 4.9 eV, 3.6 at 6.7 eV and 3.3 at 9.3 eV.", "The remaining notes are on the crystal's structure and ground state.", "Its opposed Fe moments are equal, as in an antiferromagnet, and it counts as ferrimagnetic only because no symmetry relates their sites."]}, "run_times": {"this_property": ["HSE06 single point with band energies (18 atoms, 18 k-points, bands at 8 k-points, spin-polarised): 36 s on 32 vCPUs (AMD EPYC).", "r²SCAN+U+rVV10 single point with independent-particle optics (18 atoms, 96 k-points, 181 bands, k·p interpolation between the k-points, spin-polarised): 2.7 min on 16 vCPUs (AMD EPYC).", "r²SCAN+U+rVV10 single point with independent-particle optics (18 atoms, 96 k-points, 1 k-point for the optics, 49 empty bands, spin-polarised): 3.1 min on 16 vCPUs (Intel Xeon).", "Together these used 1.9 vCPU-hours."]}}